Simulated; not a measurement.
{"material": "amorphous SiO₂/largely crystalline HfO₂ with an oxide layer of 50% Al and 50% Ti, at 3.6×10¹⁴ cations/cm²", "family": "thinner and thicker dipole layers between amorphous silica and largely crystalline hafnia", "design": {"dopant": "Al", "codopant": "Ti", "share": 50, "cations": 4}, "added_cations_1e14_per_cm2": {"Al": 1.81, "Ti": 1.81}, "method": "Learned potentials made this structure. NEP89 quenched the two films, and PET-MAD relaxed them, and then, with every mass set to 25 u, melted the middle of the stack at 5000 K, held it at 3200 K for 4.5 ps, cooled it to 1400 K in 9 ps and then to 100 K, and relaxed it. r²SCAN at 500 eV (PAW, Γ point, dipole correction) then relaxed it for up to 12 steps, towards 0.12 eV/Å. Atoms tagged 0 stayed where the potentials put them, and those tagged 2 moved as one body. The undoped stacks' and crystalline oxides' values were calculated beforehand in the DFT code, with the same PAW files. A threshold shift is the vacuum step of a blank, which is the same stack with a layer of HfO₂, less this stack's. The blank's layer has as many cations as this one. What HSE06 adds to the blank is taken from a blank with eight. No cell was tested for whether bonds still join the silica to the hafnia.", "check_against_measurements": "At this dose the method failed its check. With La, Al and Y, mean shifts from the blank were 0.165 V off, where predicting no shift gives 0.166, though the three came out in the measured order. From the stack with no layer, which wasn't the check's zero, they were 0.05 V off. The measured values were interpolated or scaled from other doses, and the other elements and quantities are unchecked at this one. Measured with Al alone, in other stacks: +40 mV for each 10¹⁴/cm² (Suarez-Segovia et al., IEEE Electron Device Letters), and +0.12 V for 0.56 nm of its oxide (Zheng et al., IEEE Transactions on Electron Devices, 2022). Measured with Ti alone, in other stacks: about +0.25 V for 1 nm of its oxide (Maeng et al., Applied Physics Letters 96, 082905, 2010).", "limits": "There is no silicon channel, gate metal or fixed charge, and the layer was put at the interface by hand. The potentials have no explicit long-range electrostatics. PET-MAD's energies favour large dipoles more than r²SCAN's do, so it probably exaggerates differences between layers. The slab's free faces can set its gap. The melt's height is fixed by an assumed volume for each oxide, which the added thickness mostly repeats.", "note": "This is one small glass. Its step scatters from glass to glass by 0.6 to 1.2 V, depending on the layer, so only the mean of many is a prediction. A state's shares are as the DFT code divides it among the atoms, and another division would give other shares.", "zero_of_the_shifts": "The blank only adds HfO₂ to HfO₂, which should shift nothing, yet its vacuum step lies 0.21 ± 0.05 V from that of the stack with no layer, for an unknown cause. So the zero of these shifts is unsure by about that much, and those from the blank were mostly more negative than the measured ones.", "threshold_shift_of_all_cells_V": {"mean": 0.027, "standard_error": 0.071, "cells": 127, "mean_from_the_stack_with_no_layer": 0.244}, "r2SCAN": {"vacuum_step_hafnia_less_silica_eV": -0.855, "slab_gap_eV": 2.934, "highest_filled_state_shares": {"Si": 0.0, "O": 0.95, "Hf": 0.05, "Ti": 0.0, "Al": 0.0}, "lowest_empty_state_shares": {"Si": 0.01, "O": 0.2, "Hf": 0.04, "Ti": 0.75, "Al": 0.01}, "threshold_shift_V": -0.466, "largest_force_left_eV_per_angstrom": 0.496, "dopants": {"Al": {"effective_coordination_number": 4.19, "oxygen_bond_angstrom": 1.794, "share_of_its_oxygens_on_Si": 0.44, "share_of_its_oxygens_on_Hf": 0.78}, "Ti": {"effective_coordination_number": 4.55, "oxygen_bond_angstrom": 1.902, "share_of_its_oxygens_on_Si": 0.11, "share_of_its_oxygens_on_Hf": 0.78}}, "Si_O_Si_bridges": 44, "oxygens_on_one_Si": 8, "O_O_bonds": 0}, "structure_from_the_learned_potentials": {"cell_angstrom": [10.5, 10.5, 28.0], "elements": "Si Si O O O O Si Si O Si Si Si O O Si O O O O O Si Si Si O Si Si O O Si Si O Si O O O O O Si Si O O O O O O O O O O O Si O Si O O O Si O O O Si O O O O O O O O Si Si O O O O O Hf Hf Hf O O O Hf O O O O O Hf O Hf O Hf O O O O Hf O O Hf O Hf Hf Hf O O Hf Hf O Hf O O O O O Hf O O O O O Hf Hf Hf O Hf O Hf O O O O O O Hf O O O O O Hf O Hf O O O Ti Ti Al O O Al O O", "tags": "11101110100010000010101010011111000100001110011001001010010111100110010111211111121212222121212112221222111211222212111221212112221111222222112111111111111", "positions_angstrom": [[2.001, 0.427, 12.31], [8.218, 0.994, 9.409], [2.023, 5.806, 9.796], [2.651, 1.291, 7.4], [3.274, 10.157, 13.045], [8.396, 0.368, 12.906], [3.973, 8.774, 12.422], [8.625, 1.405, 6.29], [8.144, 1.017, 15.602], [2.862, 2.906, 7.33], [1.826, 6.92, 8.683], [10.411, 3.842, 6.241], [3.992, 7.702, 13.627], [6.499, 3.457, 7.564], [7.624, 4.631, 7.608], [4.256, 3.054, 6.409], [7.015, 5.874, 6.784], [8.949, 10.359, 5.868], [7.383, 7.641, 12.762], [7.37, 8.236, 5.742], [9.689, 0.741, 12.012], [3.783, 0.12, 7.437], [2.628, 4.353, 10.171], [3.461, 9.398, 6.406], [6.43, 7.802, 11.55], [7.291, 8.768, 8.948], [8.755, 1.414, 7.934], [7.988, 3.344, 14.179], [7.728, 4.693, 13.349], [7.555, 3.958, 10.442], [6.043, 4.863, 13.219], [5.223, 4.992, 11.737], [2.096, 7.242, 5.537], [6.136, 8.044, 8.058], [7.091, 1.838, 5.804], [5.46, 6.526, 11.292], [9.135, 4.276, 7.153], [0.604, 6.722, 6.024], [6.324, 7.329, 6.595], [3.176, 3.6, 8.789], [2.104, 1.96, 12.786], [0.478, 10.399, 12.582], [7.835, 2.397, 10.131], [7.843, 4.937, 9.172], [9.776, 2.42, 5.659], [7.436, 7.994, 10.313], [1.515, 8.449, 9.215], [1.421, 3.504, 6.824], [3.222, 7.095, 7.86], [8.26, 4.577, 11.796], [3.409, 7.758, 6.382], [8.639, 8.682, 7.989], [7.589, 0.206, 14.275], [4.869, 7.239, 5.873], [3.112, 8.391, 11.117], [10.0, 7.893, 5.759], [8.78, 8.806, 6.341], [2.152, 0.245, 10.699], [7.026, 10.352, 9.196], [5.976, 3.964, 10.759], [0.989, 3.101, 12.378], [7.864, 9.174, 14.947], [1.391, 3.584, 10.878], [5.224, 0.85, 7.213], [3.758, 9.966, 8.898], [10.075, 2.308, 12.207], [3.685, 4.601, 11.403], [0.204, 5.249, 5.404], [0.657, 6.54, 7.642], [2.629, 9.397, 9.924], [5.748, 2.313, 6.692], [9.333, 0.391, 10.457], [4.003, 4.399, 16.926], [3.756, 2.484, 18.566], [7.854, 2.424, 22.591], [8.766, 9.86, 18.207], [5.361, 7.61, 18.006], [5.236, 3.988, 18.442], [1.902, 9.102, 17.368], [2.774, 9.116, 15.463], [3.306, 10.468, 17.787], [2.604, 5.928, 22.584], [9.326, 7.656, 18.584], [10.296, 2.427, 22.534], [5.341, 8.876, 16.275], [7.856, 5.922, 22.586], [2.598, 9.428, 22.588], [10.25, 7.679, 20.577], [9.001, 7.676, 22.163], [1.074, 5.75, 18.946], [6.414, 9.424, 21.063], [0.966, 2.47, 18.905], [9.002, 0.673, 22.166], [8.905, 5.794, 18.792], [7.527, 4.17, 20.774], [6.468, 3.854, 16.622], [7.48, 7.776, 17.523], [3.748, 0.675, 22.164], [5.0, 0.674, 20.579], [7.529, 0.671, 20.778], [2.303, 2.114, 17.178], [5.001, 7.673, 20.577], [3.748, 7.676, 22.161], [3.75, 4.176, 22.165], [10.139, 0.817, 18.48], [5.99, 9.46, 18.829], [0.917, 0.549, 16.954], [1.164, 5.928, 21.058], [7.244, 9.725, 16.895], [3.334, 7.632, 17.506], [6.414, 5.922, 21.062], [7.528, 7.675, 20.776], [5.0, 4.174, 20.58], [10.252, 0.675, 20.578], [0.099, 7.62, 16.998], [10.297, 5.928, 22.531], [10.492, 6.284, 15.484], [2.019, 6.176, 15.256], [1.444, 3.66, 16.328], [2.278, 7.679, 20.769], [2.279, 0.678, 20.772], [0.774, 9.405, 18.988], [6.413, 2.421, 21.064], [8.228, 3.084, 16.148], [1.162, 9.428, 21.058], [9.087, 2.436, 17.882], [4.941, 0.816, 18.564], [10.292, 9.428, 22.533], [1.165, 2.427, 21.06], [2.603, 2.428, 22.589], [3.794, 4.274, 14.323], [8.362, 5.869, 14.311], [5.879, 5.867, 18.86], [6.3, 2.368, 18.984], [5.039, 9.424, 22.531], [9.001, 4.172, 22.161], [5.045, 2.424, 22.537], [5.047, 5.928, 22.537], [7.85, 9.424, 22.596], [2.279, 4.177, 20.774], [9.538, 4.675, 16.435], [10.32, 4.395, 18.436], [10.251, 4.173, 20.575], [4.442, 0.036, 15.341], [5.116, 6.457, 15.899], [5.45, 9.071, 11.831], [5.837, 0.766, 16.784], [5.058, 4.665, 15.503], [3.541, 7.406, 15.412], [2.164, 4.353, 14.872], [10.103, 7.695, 14.279], [5.992, 0.345, 14.107], [8.395, 7.674, 14.073], [0.981, 4.203, 13.562], [3.411, 1.655, 15.603]]}, "structure_after_r2SCAN": {"cell_angstrom": [10.5, 10.5, 28.0], "elements": "Si Si O O O O Si Si O Si Si Si O O Si O O O O O Si Si Si O Si Si O O Si Si O Si O O O O O Si Si O O O O O O O O O O O Si O Si O O O Si O O O Si O O O O O O O O Si Si O O O O O Hf Hf Hf O O O Hf O O O O O Hf O Hf O Hf O O O O Hf O O Hf O Hf Hf Hf O O Hf Hf O Hf O O O O O Hf O O O O O Hf Hf Hf O Hf O Hf O O O O O O Hf O O O O O Hf O Hf O O O Ti Ti Al O O Al O O", "tags": "11101110100010000010101010011111000100001110011001001010010111100110010111211111121212222121212112221222111211222212111221212112221111222222112111111111111", "positions_angstrom": [[1.985, 0.197, 12.321], [8.244, 0.95, 9.396], [1.907, 5.743, 9.758], [2.651, 1.291, 7.4], [3.248, 9.83, 12.983], [8.346, 0.016, 12.769], [3.994, 8.487, 12.282], [8.625, 1.405, 6.29], [8.048, 0.592, 15.37], [2.862, 2.906, 7.33], [1.826, 6.92, 8.683], [10.411, 3.842, 6.241], [4.011, 7.326, 13.393], [6.499, 3.457, 7.564], [7.624, 4.631, 7.608], [4.256, 3.054, 6.409], [7.015, 5.874, 6.784], [8.949, 10.359, 5.868], [7.402, 7.263, 12.651], [7.37, 8.236, 5.742], [9.678, 0.532, 11.993], [3.783, 0.12, 7.437], [2.524, 4.304, 10.17], [3.461, 9.398, 6.406], [6.491, 7.623, 11.442], [7.291, 8.768, 8.948], [8.755, 1.414, 7.934], [7.284, 3.119, 14.155], [7.482, 4.467, 13.276], [7.494, 3.875, 10.372], [5.863, 4.855, 13.053], [5.163, 4.938, 11.54], [2.096, 7.242, 5.537], [6.136, 8.044, 8.058], [7.091, 1.838, 5.804], [5.526, 6.405, 10.977], [9.135, 4.276, 7.153], [0.604, 6.722, 6.024], [6.324, 7.329, 6.595], [3.176, 3.6, 8.789], [2.084, 1.724, 12.792], [0.456, 10.168, 12.559], [7.837, 2.335, 10.102], [7.843, 4.937, 9.172], [9.776, 2.42, 5.659], [7.544, 7.984, 10.288], [1.479, 8.45, 9.159], [1.421, 3.504, 6.824], [3.222, 7.095, 7.86], [8.155, 4.358, 11.795], [3.409, 7.758, 6.382], [8.639, 8.682, 7.989], [7.533, -0.297, 14.122], [4.869, 7.239, 5.873], [3.159, 8.222, 10.94], [10.0, 7.893, 5.759], [8.78, 8.806, 6.341], [2.145, 0.117, 10.714], [7.026, 10.352, 9.196], [5.902, 3.845, 10.621], [0.979, 2.891, 12.477], [7.956, 8.688, 14.782], [1.364, 3.506, 11.002], [5.224, 0.85, 7.213], [3.758, 9.966, 8.898], [10.046, 2.094, 12.31], [3.616, 4.611, 11.333], [0.204, 5.249, 5.404], [0.657, 6.54, 7.642], [2.634, 9.333, 9.871], [5.748, 2.313, 6.692], [9.382, 0.33, 10.399], [3.824, 3.706, 16.537], [3.487, 1.716, 18.289], [7.586, 1.614, 22.357], [8.513, 9.09, 17.964], [5.167, 6.804, 17.826], [4.928, 3.213, 18.185], [1.623, 8.279, 17.073], [2.604, 8.473, 15.243], [3.018, 9.762, 17.523], [2.336, 5.119, 22.35], [9.179, 6.797, 18.297], [10.028, 1.617, 22.3], [5.133, 8.137, 15.97], [7.588, 5.113, 22.352], [2.329, 8.618, 22.354], [9.981, 6.87, 20.343], [8.732, 6.866, 21.929], [0.87, 5.031, 18.728], [6.145, 8.614, 20.829], [0.73, 1.618, 18.696], [8.733, -0.137, 21.932], [8.75, 4.959, 18.432], [7.259, 3.361, 20.54], [6.242, 3.167, 16.573], [7.252, 6.998, 17.279], [3.48, -0.135, 21.93], [4.732, -0.136, 20.345], [7.261, -0.138, 20.544], [2.024, 1.22, 16.989], [4.732, 6.863, 20.343], [3.48, 6.867, 21.927], [3.482, 3.366, 21.931], [9.851, 0.039, 18.251], [5.728, 8.673, 18.595], [0.59, -0.266, 16.699], [0.896, 5.119, 20.824], [7.011, 8.916, 16.672], [3.195, 6.986, 17.312], [6.146, 5.113, 20.828], [7.26, 6.865, 20.542], [4.732, 3.364, 20.346], [9.983, -0.135, 20.344], [-0.064, 6.822, 16.684], [10.028, 5.118, 22.297], [10.515, 5.483, 15.044], [2.101, 5.608, 15.236], [1.302, 2.997, 16.419], [2.01, 6.869, 20.535], [2.011, -0.132, 20.538], [0.553, 8.611, 18.734], [6.145, 1.611, 20.83], [8.022, 2.509, 16.032], [0.893, 8.619, 20.824], [8.876, 1.76, 17.712], [4.672, 0.028, 18.352], [10.024, 8.619, 22.299], [0.896, 1.617, 20.826], [2.334, 1.618, 22.355], [3.77, 3.611, 14.114], [8.317, 5.488, 14.235], [5.622, 5.067, 18.662], [5.988, 1.59, 18.763], [4.77, 8.614, 22.297], [8.733, 3.362, 21.927], [4.776, 1.614, 22.303], [4.778, 5.118, 22.303], [7.581, 8.614, 22.362], [2.01, 3.367, 20.54], [9.444, 3.945, 16.109], [10.245, 3.602, 18.124], [9.982, 3.363, 20.341], [4.269, -0.594, 15.148], [5.037, 5.735, 15.705], [5.48, 8.854, 11.756], [5.652, 0.012, 16.611], [5.143, 3.998, 15.141], [3.561, 6.855, 15.185], [2.402, 3.776, 15.237], [10.252, 7.036, 13.941], [5.93, -0.288, 14.013], [8.546, 7.249, 13.87], [0.939, 3.867, 13.783], [3.182, 0.995, 15.394]]}, "run_times": ["melt and quench of 2 cells with the learned potential PET-MAD, 64 runs (155 atoms): 1,878 to 4,129 s each on 4 vCPUs (AMD EPYC, Intel Xeon).", "r²SCAN relaxation, 128 runs (155 atoms): 105 to 705 s each on 16 vCPUs (AMD EPYC, Intel Xeon).", "HSE06 single point, 4 runs (155 atoms): 358 to 824 s each on 16 vCPUs (AMD EPYC, Intel Xeon)."]}